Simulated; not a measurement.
{"film": "amorphous Ga–Zn oxide (Ga:Zn = 1:5)", "defect": "one H in an oxygen vacancy", "method": "Plane-wave PAW DFT in VASP 6.6.1, with the potentials In_d, Ga_d_GW, Zn, O and H, at 450 eV, in a periodic amorphous cell of about 72 metal atoms, made self-consistent at the one k-point (¼, ¼, ¼). Each run begins with a rough one in PBEsol, which in a charged cell gives a BRMIX warning, as it starts from neutral atoms. Every run is a single point at a structure that r²SCAN relaxed in our DFT code, in a cell that a learned potential had quenched. A defect's structure is a minimum from a search about one site. It needn't be the lowest there, nor its charge the stable one. The cell has one defect for about 100 O, and a uniform background cancels any charge. Its O are matched to the perfect film's by the least movement, which also names any vacant site, and a distance from the defect is from the nearest of that site and its H. r²SCAN and LAK are meta-GGAs, and HSE06 is a screened hybrid. A quadrupole coupling, as NMR sees it, is C_Q = eQV_zz/h, where V_zz is the largest principal value in size of the electric field gradient at the nucleus, with the atoms at rest and no spin. η is that tensor's asymmetry, from 0 to 1, and near 1 the sign of C_Q means little. Q is 2.85783 for ²H, −25.58 for ¹⁷O, 772 for ¹¹⁵In, 107 for ⁷¹Ga and 122 for ⁶⁷Zn, in mb (Pyykkö, Mol. Phys. 116, 1328, 2018), the last good to 8%. The cores are frozen, so their polarisation is left out. The atoms described are any H, any hydroxyl's O, the nearest metal to any H on metal and, where electrons are trapped, the nearby metal or pair of metals whose spheres gain most s electrons in r²SCAN. Beside an H, those must also match the metals that hold the electrons in our DFT code. If that leaves no O or no metal, the most changed one is added, which is that within 4 Å whose 1s level the defect moves most, up or down. In, Ga and Zn count as bonded to O within 2.65, 2.35 and 2.5 Å, and to H within 2.45, 2.2 and 2.25, and H to O within 1.3.", "film's_making": "The film is modelled by 7 cubic, periodic and stoichiometric cells of 150 atoms, with no surface and no hydrogen of their own. A learned potential cooled each from a melt, at 30 K/ps from 1,900 to 700 K, at no pressure. Most compositions were cooled more slowly, but those like this one then tend to crystallise. 1 more of this film's cells was dropped for beginning to crystallise. r²SCAN relaxed the cells to zero pressure, though a cube keeps a shear stress of about 1 GPa, and aged them: it put a vacancy (neutral, and +2) or a proton at each O, or a hydride beside each metal atom, relaxed, undid that and relaxed again, and kept any form that was over 0.04 eV lower with no O–O or metal–metal bond. A wider search can still find lower ones. A sputtered or ALD film isn't made so, and its structure may differ.", "known_errors": "Against PySCF's r²SCAN with all electrons in 11 small molecules, the gradients at In, Ga and Zn were on average 10 to 12% too small with the usual potentials, and 2 to 4% with semicore ones, which free the next s and p shells. With either they were about 4% too small at O, and 3% too large at H. In four cells of amorphous InGaZnO₄, semicore potentials raised In's by 10%, Ga's by 9% and Zn's by 4%. No value here is corrected for that. In five defects' cells with the usual potentials, a cutoff of 600 eV or four k-points moved an element's in r²SCAN by under 1% on average. No larger cell was tried, and no second code has repeated a film.", "lab_check": "Against seven measured couplings of Zn, Ga and O in crystalline oxides and hydroxides, r²SCAN's median miss was 20%, which misses our bar of 15%, LAK's 20% and HSE06's 18%. r²SCAN's were 20 to 26% too small at three Ga, 43% at the one Zn, and up to 17% too large at three O. With semicore potentials, which we tried afterwards, its median miss was 18%. We found none at In or H, or in a film.", "series": "Quadrupole couplings: single H atoms in oxygen vacancies in amorphous Ga–Zn oxide (Ga:Zn = 1:5)", "cell": {"name": "cell 6, site 100", "atoms_with_no_defect": "Ga12 Zn60 O78", "side_Å": 12.24, "film's_density_g/cm³": 5.27}, "charge": "+1", "hydrogen_is": "H on metal", "metals_about_the_vacant_site_in_the_perfect_film": "GaZn3", "atoms_within_4_Å_of_the_defect_or_described_below,_by_their_numbers_in_this_cell,_xyz_in_Å": "the vacant site: 0.16 -0.22 -0.25; H 149: 0.00 0.00 0.00; Ga 3: -1.44 -0.52 -0.58; Zn 22: 0.10 1.30 1.12; Zn 30: 1.57 -1.76 0.64; O 145: 2.33 -0.75 -0.77; Zn 51: 1.10 -1.06 -2.28; O 139: -1.07 -1.74 -1.91; O 130: 1.93 1.14 1.59; O 85: -2.42 0.93 -1.06; O 148: -2.46 -1.20 0.79; O 133: 0.13 -2.97 0.84; O 120: -0.40 3.04 0.35; O 121: -1.23 1.35 2.59; Zn 55: 3.38 0.50 0.45; Zn 40: -1.34 2.81 -1.47; Zn 43: -2.35 -0.36 2.62; Zn 25: -1.76 -3.02 1.05; O 84: 0.06 2.36 -2.80; O 111: 1.98 -1.47 2.72; O 140: 0.39 -0.43 -3.94; Ga 6: 1.97 0.33 3.22; Zn 63: -1.38 -1.08 -3.78", "nuclei": [{"nucleus": "²H of atom 149", "is": "an H on metal", "neighbours_(and_how_many_O_each_metal_has)": "Ga at 1.64 Å (3 O), Zn at 1.72 Å (3 O); nearest O at 2.56 and 2.75 Å", "C_Q_MHz": {"r²SCAN": 0.066, "LAK": 0.068, "HSE06": 0.067}, "η": {"r²SCAN": 0.46, "LAK": 0.47, "HSE06": 0.45}}, {"nucleus": "¹⁷O of atom 139", "is": "the most changed O within 4 Å", "neighbours_(and_how_many_O_each_metal_has)": "Ga at 1.85 Å (3 O), Zn at 2.00 Å (4 O), Zn at 2.02 Å (4 O), Zn at 2.30 Å (4 O)", "from_the_defect_Å": 2.56, "in_the_perfect_film": "Ga at 1.81 Å (4 O), Zn at 1.90 Å (4 O), Zn at 1.92 Å (4 O)", "moved_from_there_Å": 0.55, "in_the_perfect_film_in_r²SCAN": {"C_Q_MHz": 4.2, "η": 0.71}, "C_Q_MHz": {"r²SCAN": -3.14, "LAK": -2.96, "HSE06": -3.28}, "η": {"r²SCAN": 0.6, "LAK": 0.59, "HSE06": 0.6}}, {"nucleus": "⁷¹Ga of atom 3", "is": "the nearest metal to an H on metal", "neighbours": "O at 1.82, 1.84 and 1.85 Å; H at 1.64 Å; nearest metal Zn at 2.89 Å", "from_the_defect_Å": 1.64, "in_the_perfect_film": "O at 1.81, 1.82, 1.84 and 1.85 Å; nearest metal Zn at 2.85 Å", "moved_from_there_Å": 0.2, "in_the_perfect_film_in_r²SCAN": {"C_Q_MHz": 6.6, "η": 0.47}, "C_Q_MHz": {"r²SCAN": 8.9, "LAK": 8.7, "HSE06": 9.6}, "η": {"r²SCAN": 0.61, "LAK": 0.63, "HSE06": 0.61}}], "other_atoms_within_4_Å": {"columns": "the atom (and its neighbours), its distance from the defect in Å, C_Q in MHz in the perfect film in r²SCAN, the same here in r²SCAN, LAK and HSE06, and η here in r²SCAN", "rows": ["Zn 22 (3 O and 1 H, was 4 O) 1.72 15.1 -17.5 -17.5 -18.1 0.63", "Zn 30 (4 O, was 5 O) 2.27 -24.9 -29.2 -29.6 -30.6 0.42", "O 145 (Zn4) 2.29 1.40 2.56 2.37 2.62 0.65", "Zn 51 (4 O) 2.39 41.9 30.3 30.6 31.1 0.64", "O 130 (GaZn2) 2.75 4.63 4.85 4.59 4.96 0.26", "O 85 (GaZn3) 2.80 1.47 1.87 1.70 2.01 0.65", "O 148 (GaZn3) 2.85 3.31 3.19 3.01 3.34 0.17", "O 133 (GaZn2) 2.96 3.38 3.93 3.68 4.10 0.06", "O 120 (Zn4) 3.09 1.75 -1.33 1.33 -1.33 1.00", "O 121 (GaZn3) 3.17 3.11 3.01 2.89 3.11 0.12", "Zn 55 (4 O) 3.38 10.4 -13.6 -13.8 -14.0 0.44", "Zn 40 (5 O) 3.45 -11.5 -11.2 -11.6 -11.6 0.57", "Zn 43 (4 O) 3.54 18.3 15.6 16.0 16.0 0.61", "Zn 25 (4 O) 3.63 24.9 21.6 22.0 22.0 0.28", "O 84 (GaZn2) 3.63 5.28 5.05 4.71 5.25 0.66", "O 111 (GaZn3) 3.68 1.92 2.00 1.81 2.11 0.37", "O 140 (GaZn3, was GaZn2) 3.70 3.40 -1.39 -1.32 -1.43 0.39", "Ga 6 (4 O) 3.79 17.2 15.6 15.5 16.2 0.67", "Zn 63 (4 O) 3.94 20.8 -19.3 -19.5 -20.0 0.48"]}, "run_times": ["r²SCAN ground state, with core levels and field gradients, in VASP, 2 runs (150 atoms): 366 to 452 s each on 16 vCPUs (AMD EPYC).", "LAK ground state, with core levels and field gradients, in VASP (150 atoms): 323 s on 16 vCPUs (Intel Xeon).", "HSE06 ground state, with core levels and field gradients, in VASP (150 atoms): 2,271 s on 16 vCPUs (Intel Xeon)."]}